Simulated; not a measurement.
{"formula": "BaBiBSe4", "space_group": "C2/m", "property": "band gap", "method": {"name": "HSE06, without phonons or spin–orbit coupling, but for the values that name the coupling", "program": "dft", "known_error": "In our tests on 56 compounds of Tl, Pb or Bi, HSE06 without spin–orbit coupling missed the measured gap by 0.5 eV on average, and was usually too wide."}, "notes": ["HSE06's band edges were sought on its k-mesh, at points where the ground state's bands lie at or near their edges, and where its own levels pointed to a narrower gap. So a place that symmetry doesn't fix is usually taken from those bands, and is only rough.", "The change that spin–orbit coupling makes to the gap is from HSE06 made self-consistent with it.", "In our tests on 16 gaps under 4 eV, HSE06 with the coupling was 0.2 eV narrower than measured on average, and it can be 1 eV narrower in an ionic crystal.", "Coordinates of k are in the reciprocal axes of the conventional cell."], "structure": {"cell": {"a": 15.423, "b": 6.567, "c": 7.9, "beta": 101.59}, "sites": [["Ba", "4i", 0.1836, 0, 0.1859], ["Bi", "4i", 0.456, 0, 0.2437], ["B", "4i", 0.1038, 0, 0.6499], ["Se", "4i", 0.032, 0, 0.8217], ["Se", "4i", 0.3419, 0, 0.9434], ["Se", "8j", 0.1399, 0.2546, 0.5622]], "relaxed_in": "r²SCAN+rVV10", "starting_structure": "a calculated one, made by putting other elements into a structure from the Materials Project or the Crystallography Open Database and relaxing it with the learned potential PET-OMat"}, "values": {"band_gap_eV": 1.91, "gap_type": "indirect", "valence_top_at": "zone-boundary point k = (1, 0, 0)", "conduction_bottom_at": "near k = (0.64, 0.49, −0.4)", "least_direct_gap_eV": 2.19, "least_direct_gap_at": "zone-boundary point k = (1, 0, 0)", "band_gap_with_spin_orbit_eV": 1.62, "least_direct_gap_with_spin_orbit_eV": 1.92}, "ground_state": {"method": "r²SCAN+rVV10", "program": "dft", "energy_above_hull_meV_per_atom": 29, "band_gap_eV": 1.58, "band_gap_with_spin_orbit_eV": 1.3, "magnetic_order": "none"}, "run_times": {"this_property": ["HSE06 single point with band energies, 2 runs (14 atoms): 36 s (15 k-points, bands at 3 k-points) and 63 s (30 k-points, bands at 6 k-points) on 16 vCPUs (AMD EPYC).", "HSE06+SOC single point with band energies (14 atoms, 15 k-points, bands at 3 k-points): 2.0 min on 32 vCPUs (AMD EPYC).", "Together these used 91 vCPU-minutes."]}}